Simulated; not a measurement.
{"material": "amorphous Hf₀.₇Nd₀.₃O₁.₈₅ on 4H-SiC", "family": "amorphous insulators on GaN and silicon carbide", "design": {"channel": "4H-SiC", "host": "Hf", "guest": "Nd", "share": 0.3, "nitrogen": 0}, "what": "one periodic stack of amorphous Hf₀.₇Nd₀.₃O₁.₈₅ and 4H-SiC(0001), with two interfaces", "formula": "Hf23Nd10C120H24O73Si120", "method": "Quenched from the melt with the learned potential PET-MAD, and partly relaxed in r²SCAN (our DFT code) with the channel's inner planes held. The barriers use this stack's line-up, HSE06 edges for the channel, and dielectric-dependent PBE0 edges for the vibrating glass. The channel is two mirrored halves, whose backs are capped with hydrogen and face each other across a gap.", "check_against_measurements": {"summary": "Barriers for holes were compared with 18 photoemission values from three groups, mostly of simple oxides on GaN. A change of insulator within one group's values was 0.63 eV off, against 1.03 eV for predicting no change, but among the metal oxides alone it was hardly better than predicting no change. Barriers for electrons failed the same check (1.6 eV off, no better than no change), and oxynitrides, the interface's own dipole and the other properties are unchecked.", "properties": {"barrier for holes": {"bar": "missed, with an error in a change of 0.63 eV, where 0.5 was allowed and predicting no change gives 1.03", "least_change_taken_as_resolved": "0.65 eV"}}, "failed": {"barrier for electrons": "an error in a change of 1.63 eV, against a bar of 0.50 and 1.60 for predicting no change"}}, "known_limit": "Against 12 measured cases on GaN and SiC, ten of this method's conduction edges were within about 0.8 eV, as often high as low. MgO's was about 3 eV too low, and that of an oxide of Al and Ti 1.5 eV too high. So a change in the barrier for electrons between insulators was no better than predicting none. Where our DFT code holds a lanthanide's 4f shell in the core, it uses pslibrary's PAW files with an added f projector. That projector was set by agreement with VASP, so a repeat in VASP isn't wholly independent.", "caveats": ["The learned potential treated Nd as La. DFT has Nd with its 4f shell in the core, so the edges leave out any 4f levels.", "By our own rule, a cell is partly crystallised if its cations' strongest Bragg peak is over half a perfect crystal's. Glassy ones have 0.15 to 0.4 of it, and some lie between.", "The hybrid's gaps of these glasses can miss those of real films by about 2 eV either way. Silica's is 9.9 eV against a measured 8.9 (Afanas'ev and Stesmans, 2000), and MgO's barriers on GaN are 2.3 eV for holes and 0.1 for electrons, against a measured 1.2 and 2.8 (Supardan and colleagues, 2019)."], "against_photoemission": "This very pair wasn't compared. In the check's HfO₂ on 4H-SiC, the insulator's conduction edge over the channel's valence edge is 0.23 eV above one group's measured value, and the barrier for holes is 0.57 eV above one group's measured value. This design may miss by another amount.", "quench_ps": 13.8, "partly_crystallised": false, "strongest_bragg_peak_of_the_cations": 0.254, "barriers_ev": {"electrons": 0.544, "holes": 2.161}, "r2scan_gap_at_one_k_point_ev": 2.851, "largest_force_left_ev_angstrom": 0.084, "structure_from_learned_potential": {"lattice_angstrom": [[9.228, 5.328, 0.0], [-9.228, 5.328, 0.0], [0.0, 0.0, 44.971]], "sites_fractional": [["Si", 0.9985, 0.4993, 0.6091], ["Si", 0.1569, 0.8249, 0.6092], ["Si", 0.9981, 0.9997, 0.61], ["Si", 0.167, 0.3376, 0.6096], ["Si", 0.3304, 0.6666, 0.6096], ["Si", 0.3332, 0.1697, 0.6105], ["Si", 0.4968, 0.4998, 0.6095], ["Si", 0.6638, 0.8356, 0.6087], ["Si", 0.4924, 0.9966, 0.6104], ["Si", 0.6625, 0.3321, 0.6112], ["Si", 0.8257, 0.6671, 0.6086], ["Si", 0.8368, 0.1671, 0.609], ["C", 0.1637, 0.6644, 0.5948], ["C", 0.3263, 0.9976, 0.5965], ["C", 0.1648, 0.1681, 0.5966], ["C", 0.3315, 0.5007, 0.5954], ["C", 0.4963, 0.8333, 0.5957], ["C", 0.499, 0.3332, 0.5956], ["C", 0.6619, 0.6673, 0.595], ["C", 0.8336, 0.0002, 0.5951], ["C", 0.6651, 0.1652, 0.5971], ["C", 0.8303, 0.5001, 0.5966], ["C", 0.9948, 0.8326, 0.5955], ["C", 0.9999, 0.3346, 0.5952], ["Si", 0.1663, 0.6663, 0.5532], ["Si", 0.3321, 0.9996, 0.554], ["Si", 0.1664, 0.167, 0.5539], ["Si", 0.3329, 0.5, 0.5535], ["Si", 0.4992, 0.8334, 0.5536], ["Si", 0.4999, 0.3331, 0.5537], ["Si", 0.6658, 0.6666, 0.5532], ["Si", 0.8336, 0.0001, 0.5533], ["Si", 0.6662, 0.1664, 0.5541], ["Si", 0.8325, 0.4998, 0.5538], ["Si", 0.9991, 0.8335, 0.5534], ["Si", 0.0002, 0.3337, 0.5532], ["C", 0.1667, 0.5, 0.5395], ["C", 0.3333, 0.8333, 0.5395], ["C", 0.1667, 1.0, 0.5395], ["C", 0.3333, 0.3333, 0.5395], ["C", 0.5, 0.6667, 0.5395], ["C", 0.5, 0.1667, 0.5395], ["C", 0.6667, 0.5, 0.5395], ["C", 0.8333, 0.8333, 0.5395], ["C", 0.6667, 1.0, 0.5395], ["C", 0.8333, 0.3333, 0.5395], ["C", 0.0, 0.6667, 0.5395], ["C", 0.0, 0.1667, 0.5395], ["Si", 0.1667, 0.5, 0.4974], ["Si", 0.3333, 0.8333, 0.4974], ["Si", 0.1667, 1.0, 0.4974], ["Si", 0.3333, 0.3333, 0.4974], ["Si", 0.5, 0.6667, 0.4974], ["Si", 0.5, 0.1667, 0.4974], ["Si", 0.6667, 0.5, 0.4974], ["Si", 0.8333, 0.8333, 0.4974], ["Si", 0.6667, 1.0, 0.4974], ["Si", 0.8333, 0.3333, 0.4974], ["Si", 0.0, 0.6667, 0.4974], ["Si", 0.0, 0.1667, 0.4974], ["C", 0.1667, 0.6667, 0.4834], ["C", 0.3333, 0.0, 0.4834], ["C", 0.1667, 0.1667, 0.4834], ["C", 0.3333, 0.5, 0.4834], ["C", 0.5, 0.8333, 0.4834], ["C", 0.5, 0.3333, 0.4834], ["C", 0.6667, 0.6667, 0.4834], ["C", 0.8333, 0.0, 0.4834], ["C", 0.6667, 0.1667, 0.4834], ["C", 0.8333, 0.5, 0.4834], ["C", 0.0, 0.8333, 0.4834], ["C", 0.0, 0.3333, 0.4834], ["Si", 0.1667, 0.6667, 0.4414], ["Si", 0.3333, 0.0, 0.4414], ["Si", 0.1667, 0.1667, 0.4414], ["Si", 0.3333, 0.5, 0.4414], ["Si", 0.5, 0.8333, 0.4414], ["Si", 0.5, 0.3333, 0.4414], ["Si", 0.6667, 0.6667, 0.4414], ["Si", 0.8333, 0.0, 0.4414], ["Si", 0.6667, 0.1667, 0.4414], ["Si", 0.8333, 0.5, 0.4414], ["Si", 0.0, 0.8333, 0.4414], ["Si", 0.0, 0.3333, 0.4414], ["C", 1.0, 0.5, 0.4275], ["C", 0.1667, 0.8333, 0.4275], ["C", 0.0, 0.0, 0.4275], ["C", 0.1667, 0.3333, 0.4275], ["C", 0.3333, 0.6667, 0.4275], ["C", 0.3333, 0.1667, 0.4275], ["C", 0.5, 0.5, 0.4275], ["C", 0.6667, 0.8333, 0.4275], ["C", 0.5, 1.0, 0.4275], ["C", 0.6667, 0.3333, 0.4275], ["C", 0.8333, 0.6667, 0.4275], ["C", 0.8333, 0.1667, 0.4275], ["Si", 1.0, 0.5, 0.3854], ["Si", 0.1667, 0.8333, 0.3854], ["Si", 0.0, 0.0, 0.3854], ["Si", 0.1667, 0.3333, 0.3854], ["Si", 0.3333, 0.6667, 0.3854], ["Si", 0.3333, 0.1667, 0.3854], ["Si", 0.5, 0.5, 0.3854], ["Si", 0.6667, 0.8333, 0.3854], ["Si", 0.5, 1.0, 0.3854], ["Si", 0.6667, 0.3333, 0.3854], ["Si", 0.8333, 0.6667, 0.3854], ["Si", 0.8333, 0.1667, 0.3854], ["C", 0.1667, 0.6667, 0.3714], ["C", 0.3333, 0.0, 0.3714], ["C", 0.1667, 0.1667, 0.3714], ["C", 0.3333, 0.5, 0.3714], ["C", 0.5, 0.8333, 0.3714], ["C", 0.5, 0.3333, 0.3714], ["C", 0.6667, 0.6667, 0.3714], ["C", 0.8333, 0.0, 0.3714], ["C", 0.6667, 0.1667, 0.3714], ["C", 0.8333, 0.5, 0.3714], ["C", 0.0, 0.8333, 0.3714], ["C", 0.0, 0.3333, 0.3714], ["H", 0.1667, 0.6667, 0.3476], ["H", 0.3333, 0.0, 0.3476], ["H", 0.1667, 0.1667, 0.3476], ["H", 0.3333, 0.5, 0.3476], ["H", 0.5, 0.8333, 0.3476], ["H", 0.5, 0.3333, 0.3476], ["H", 0.6667, 0.6667, 0.3476], ["H", 0.8333, 0.0, 0.3476], ["H", 0.6667, 0.1667, 0.3476], ["H", 0.8333, 0.5, 0.3476], ["H", 0.0, 0.8333, 0.3476], ["H", 0.0, 0.3333, 0.3476], ["Si", 0.9995, 0.4981, 0.0015], ["Si", 0.1636, 0.8316, 0.9997], ["Si", 0.0011, 0.0069, 0.0003], ["Si", 0.1673, 0.3347, 0.9995], ["Si", 0.3334, 0.6717, 0.9995], ["Si", 0.3324, 0.1636, 0.0012], ["Si", 0.4947, 0.4972, 0.9995], ["Si", 0.6692, 0.8352, 0.9984], ["Si", 0.5053, 0.0065, 0.9972], ["Si", 0.6627, 0.3384, 0.0021], ["Si", 0.8351, 0.6707, 0.9997], ["Si", 0.8339, 0.171, 0.0005], ["C", 0.1654, 0.6674, 0.0142], ["C", 0.3343, 0.9969, 0.013], ["C", 0.1681, 0.1692, 0.0142], ["C", 0.3321, 0.5028, 0.0134], ["C", 0.5037, 0.8387, 0.0124], ["C", 0.4955, 0.3337, 0.0151], ["C", 0.6649, 0.6659, 0.0126], ["C", 0.8322, 0.0026, 0.0136], ["C", 0.6673, 0.1708, 0.0136], ["C", 0.8336, 0.5034, 0.0142], ["C", 0.0004, 0.8378, 0.0138], ["C", 0.0007, 0.3327, 0.0145], ["Si", 0.1667, 0.667, 0.0561], ["Si", 0.3337, 0.9989, 0.0555], ["Si", 0.1669, 0.1672, 0.0561], ["Si", 0.3331, 0.5005, 0.0556], ["Si", 0.501, 0.8348, 0.0551], ["Si", 0.4989, 0.3336, 0.0565], ["Si", 0.6661, 0.6665, 0.0554], ["Si", 0.8327, 0.0002, 0.0558], ["Si", 0.6664, 0.1667, 0.0559], ["Si", 0.8335, 0.501, 0.0562], ["Si", 0.0002, 0.8342, 0.0559], ["Si", 0.0003, 0.333, 0.0563], ["C", 0.1667, 0.5, 0.0699], ["C", 0.3333, 0.8333, 0.0699], ["C", 0.1667, 1.0, 0.0699], ["C", 0.3333, 0.3333, 0.0699], ["C", 0.5, 0.6667, 0.0699], ["C", 0.5, 0.1667, 0.0699], ["C", 0.6667, 0.5, 0.0699], ["C", 0.8333, 0.8333, 0.0699], ["C", 0.6667, 1.0, 0.0699], ["C", 0.8333, 0.3333, 0.0699], ["C", 0.0, 0.6667, 0.0699], ["C", 0.0, 0.1667, 0.0699], ["Si", 0.1667, 0.5, 0.112], ["Si", 0.3333, 0.8333, 0.112], ["Si", 0.1667, 1.0, 0.112], ["Si", 0.3333, 0.3333, 0.112], ["Si", 0.5, 0.6667, 0.112], ["Si", 0.5, 0.1667, 0.112], ["Si", 0.6667, 0.5, 0.112], ["Si", 0.8333, 0.8333, 0.112], ["Si", 0.6667, 1.0, 0.112], ["Si", 0.8333, 0.3333, 0.112], ["Si", 0.0, 0.6667, 0.112], ["Si", 0.0, 0.1667, 0.112], ["C", 0.1667, 0.6667, 0.126], ["C", 0.3333, 0.0, 0.126], ["C", 0.1667, 0.1667, 0.126], ["C", 0.3333, 0.5, 0.126], ["C", 0.5, 0.8333, 0.126], ["C", 0.5, 0.3333, 0.126], ["C", 0.6667, 0.6667, 0.126], ["C", 0.8333, 0.0, 0.126], ["C", 0.6667, 0.1667, 0.126], ["C", 0.8333, 0.5, 0.126], ["C", 0.0, 0.8333, 0.126], ["C", 0.0, 0.3333, 0.126], ["Si", 0.1667, 0.6667, 0.168], ["Si", 0.3333, 0.0, 0.168], ["Si", 0.1667, 0.1667, 0.168], ["Si", 0.3333, 0.5, 0.168], ["Si", 0.5, 0.8333, 0.168], ["Si", 0.5, 0.3333, 0.168], ["Si", 0.6667, 0.6667, 0.168], ["Si", 0.8333, 0.0, 0.168], ["Si", 0.6667, 0.1667, 0.168], ["Si", 0.8333, 0.5, 0.168], ["Si", 0.0, 0.8333, 0.168], ["Si", 0.0, 0.3333, 0.168], ["C", 1.0, 0.5, 0.1818], ["C", 0.1667, 0.8333, 0.1818], ["C", 0.0, 0.0, 0.1818], ["C", 0.1667, 0.3333, 0.1818], ["C", 0.3333, 0.6667, 0.1818], ["C", 0.3333, 0.1667, 0.1818], ["C", 0.5, 0.5, 0.1818], ["C", 0.6667, 0.8333, 0.1818], ["C", 0.5, 1.0, 0.1818], ["C", 0.6667, 0.3333, 0.1818], ["C", 0.8333, 0.6667, 0.1818], ["C", 0.8333, 0.1667, 0.1818], ["Si", 1.0, 0.5, 0.224], ["Si", 0.1667, 0.8333, 0.224], ["Si", 0.0, 0.0, 0.224], ["Si", 0.1667, 0.3333, 0.224], ["Si", 0.3333, 0.6667, 0.224], ["Si", 0.3333, 0.1667, 0.224], ["Si", 0.5, 0.5, 0.224], ["Si", 0.6667, 0.8333, 0.224], ["Si", 0.5, 1.0, 0.224], ["Si", 0.6667, 0.3333, 0.224], ["Si", 0.8333, 0.6667, 0.224], ["Si", 0.8333, 0.1667, 0.224], ["C", 0.1667, 0.6667, 0.238], ["C", 0.3333, 0.0, 0.238], ["C", 0.1667, 0.1667, 0.238], ["C", 0.3333, 0.5, 0.238], ["C", 0.5, 0.8333, 0.238], ["C", 0.5, 0.3333, 0.238], ["C", 0.6667, 0.6667, 0.238], ["C", 0.8333, 0.0, 0.238], ["C", 0.6667, 0.1667, 0.238], ["C", 0.8333, 0.5, 0.238], ["C", 0.0, 0.8333, 0.238], ["C", 0.0, 0.3333, 0.238], ["H", 0.1667, 0.6667, 0.2618], ["H", 0.3333, 0.0, 0.2618], ["H", 0.1667, 0.1667, 0.2618], ["H", 0.3333, 0.5, 0.2618], ["H", 0.5, 0.8333, 0.2618], ["H", 0.5, 0.3333, 0.2618], ["H", 0.6667, 0.6667, 0.2618], ["H", 0.8333, 0.0, 0.2618], ["H", 0.6667, 0.1667, 0.2618], ["H", 0.8333, 0.5, 0.2618], ["H", 0.0, 0.8333, 0.2618], ["H", 0.0, 0.3333, 0.2618], ["O", 0.9984, 0.0008, 0.6476], ["O", 0.5189, 0.1953, 0.9141], ["O", 0.9458, 0.7535, 0.909], ["Nd", 0.5213, 0.3981, 0.6845], ["O", 0.8454, 0.331, 0.8139], ["O", 0.6467, 0.3433, 0.966], ["Hf", 0.4397, 0.021, 0.7409], ["O", 0.7181, 0.8073, 0.7475], ["O", 0.5468, 0.2435, 0.8113], ["Nd", 0.3114, 0.96, 0.9237], ["Nd", 0.4701, 0.5225, 0.8464], ["Nd", 0.2259, 0.9844, 0.6778], ["O", 0.2486, 0.7023, 0.832], ["O", 0.3378, 0.6836, 0.9637], ["Hf", 0.6646, 0.7617, 0.7924], ["O", 0.1346, 0.4997, 0.7799], ["O", 0.6015, 0.9678, 0.7244], ["O", 0.8366, 0.1847, 0.9628], ["O", 0.0957, 0.6243, 0.7], ["Hf", 0.6789, 0.1412, 0.7981], ["O", 0.6196, 0.6759, 0.6988], ["O", 0.6742, 0.8472, 0.6447], ["O", 0.1742, 0.2454, 0.7863], ["O", 0.6848, 0.3473, 0.8682], ["O", 0.7897, 0.462, 0.701], ["O", 0.2071, 0.4238, 0.8399], ["Hf", 0.4966, 0.1888, 0.8549], ["O", 0.8535, 0.6871, 0.963], ["Hf", 0.4497, 0.8607, 0.844], ["O", 0.814, 0.4616, 0.9199], ["O", 0.4359, 0.3354, 0.7439], ["O", 0.5689, 0.771, 0.8303], ["O", 0.8589, 0.1707, 0.6454], ["O", 0.4954, 0.4985, 0.6453], ["O", 0.7183, 0.9799, 0.787], ["O", 0.952, 0.043, 0.9086], ["Hf", 0.8629, 0.8583, 0.9341], ["O", 0.9472, 0.1898, 0.8416], ["Hf", 0.8343, 0.278, 0.8613], ["Hf", 0.2762, 0.7183, 0.7843], ["O", 0.9764, 0.4938, 0.8605], ["O", 0.3171, 0.6592, 0.6457], ["O", 0.0017, 0.4993, 0.6461], ["O", 0.4811, 0.9936, 0.6467], ["O", 0.1508, 0.8172, 0.9627], ["O", 0.5244, 0.0322, 0.9602], ["O", 0.1253, 0.3666, 0.8989], ["Nd", 0.9516, 0.4502, 0.7403], ["O", 0.088, 0.7184, 0.7792], ["O", 0.4575, 0.1144, 0.7026], ["Hf", 0.7389, 0.5727, 0.8935], ["O", 0.159, 0.3253, 0.9631], ["O", 0.4784, 0.4803, 0.9627], ["O", 0.5181, 0.4659, 0.901], ["Hf", 0.0031, 0.6315, 0.9362], ["O", 0.1629, 0.3468, 0.6471], ["Hf", 0.4249, 0.3059, 0.9328], ["Nd", 0.8989, 0.5987, 0.8182], ["O", 0.7889, 0.5072, 0.768], ["O", 0.6596, 0.3302, 0.6478], ["O", 0.3998, 0.6916, 0.8777], ["Nd", 0.4721, 0.6614, 0.9284], ["O", 0.9538, 0.7929, 0.6959], ["O", 0.684, 0.8316, 0.9617], ["O", 0.1646, 0.6728, 0.9083], ["Hf", 0.7019, 0.2421, 0.9362], ["O", 0.2527, 0.1685, 0.9109], ["O", 0.4535, 0.6806, 0.771], ["O", 0.6081, 0.1936, 0.7603], ["O", 0.8621, 0.7866, 0.798], ["O", 0.9984, 0.0367, 0.7479], ["Hf", 0.0569, 0.3202, 0.8041], ["O", 0.994, 0.0201, 0.964], ["O", 0.2466, 0.0181, 0.748], ["O", 0.8156, 0.6717, 0.646], ["Hf", 0.0241, 0.1784, 0.6753], ["O", 0.4432, 0.9302, 0.8001], ["Nd", 0.9656, 0.8039, 0.751], ["Hf", 0.1784, 0.5541, 0.8726], ["O", 0.3352, 0.1771, 0.6469], ["O", 0.844, 0.014, 0.6969], ["Hf", 0.7861, 0.8157, 0.6758], ["O", 0.1852, 0.1824, 0.7009], ["Hf", 0.2166, 0.1872, 0.7464], ["Nd", 0.6652, 0.1337, 0.6762], ["O", 0.575, 0.5345, 0.7993], ["O", 0.9957, 0.4887, 0.9654], ["Hf", 0.9335, 0.6088, 0.6741], ["O", 0.3624, 0.2631, 0.852], ["O", 0.6971, 0.7353, 0.9075], ["O", 0.335, 0.1545, 0.9651], ["O", 0.0174, 0.3326, 0.6993], ["Hf", 0.1885, 0.5266, 0.6768], ["Hf", 0.8107, 0.0299, 0.7443], ["Hf", 0.4964, 0.7323, 0.7283], ["O", 0.3376, 0.8031, 0.7413], ["Hf", 0.0051, 0.2206, 0.9321], ["O", 0.3798, 0.9777, 0.8703], ["Hf", 0.5806, 0.3782, 0.776], ["Nd", 0.1269, 0.1682, 0.8669], ["O", 0.8296, 0.2184, 0.9055], ["O", 0.3316, 0.5643, 0.708], ["O", 0.1277, 0.7989, 0.6451], ["O", 0.7411, 0.6151, 0.8522], ["O", 0.8888, 0.2271, 0.7656], ["O", 0.6365, 0.0909, 0.844]]}, "structure_after_r2scan": {"lattice_angstrom": [[9.228, 5.328, 0.0], [-9.228, 5.328, 0.0], [0.0, 0.0, 44.971]], "sites_fractional": [["Si", 0.9994, 0.4991, 0.6091], ["Si", 0.159, 0.8254, 0.6096], ["Si", 0.9994, 0.9987, 0.6095], ["Si", 0.1673, 0.336, 0.6091], ["Si", 0.3314, 0.6649, 0.6096], ["Si", 0.3343, 0.1689, 0.6103], ["Si", 0.4982, 0.4978, 0.6099], ["Si", 0.6648, 0.8345, 0.6087], ["Si", 0.4921, 0.9935, 0.6094], ["Si", 0.6627, 0.328, 0.6113], ["Si", 0.827, 0.6655, 0.6087], ["Si", 0.8364, 0.1661, 0.6085], ["C", 0.165, 0.6645, 0.595], ["C", 0.3271, 0.9972, 0.5962], ["C", 0.1658, 0.1672, 0.5964], ["C", 0.3328, 0.4994, 0.5955], ["C", 0.4971, 0.8309, 0.5953], ["C", 0.5003, 0.332, 0.5956], ["C", 0.6632, 0.6663, 0.5953], ["C", 0.8341, 0.9993, 0.595], ["C", 0.6651, 0.163, 0.5966], ["C", 0.8303, 0.498, 0.5968], ["C", 0.996, 0.8312, 0.5955], ["C", 0.0001, 0.3341, 0.5951], ["Si", 0.1665, 0.6664, 0.5534], ["Si", 0.3319, 0.9994, 0.5539], ["Si", 0.1666, 0.1669, 0.5538], ["Si", 0.3332, 0.4998, 0.5536], ["Si", 0.4993, 0.8326, 0.5535], ["Si", 0.5002, 0.3329, 0.5538], ["Si", 0.6659, 0.6665, 0.5534], ["Si", 0.8337, 0.9998, 0.5533], ["Si", 0.6662, 0.166, 0.554], ["Si", 0.8324, 0.4994, 0.5539], ["Si", 0.9992, 0.8332, 0.5535], ["Si", 0.0003, 0.3338, 0.5532], ["C", 0.1667, 0.5, 0.5395], ["C", 0.3333, 0.8333, 0.5395], ["C", 0.1667, 1.0, 0.5395], ["C", 0.3333, 0.3333, 0.5395], ["C", 0.5, 0.6667, 0.5395], ["C", 0.5, 0.1667, 0.5395], ["C", 0.6667, 0.5, 0.5395], ["C", 0.8333, 0.8333, 0.5395], ["C", 0.6667, 1.0, 0.5395], ["C", 0.8333, 0.3333, 0.5395], ["C", 0.0, 0.6667, 0.5395], ["C", 0.0, 0.1667, 0.5395], ["Si", 0.1667, 0.5, 0.4974], ["Si", 0.3333, 0.8333, 0.4974], ["Si", 0.1667, 1.0, 0.4974], ["Si", 0.3333, 0.3333, 0.4974], ["Si", 0.5, 0.6667, 0.4974], ["Si", 0.5, 0.1667, 0.4974], ["Si", 0.6667, 0.5, 0.4974], ["Si", 0.8333, 0.8333, 0.4974], ["Si", 0.6667, 1.0, 0.4974], ["Si", 0.8333, 0.3333, 0.4974], ["Si", 0.0, 0.6667, 0.4974], ["Si", 0.0, 0.1667, 0.4974], ["C", 0.1667, 0.6667, 0.4834], ["C", 0.3333, 0.0, 0.4834], ["C", 0.1667, 0.1667, 0.4834], ["C", 0.3333, 0.5, 0.4834], ["C", 0.5, 0.8333, 0.4834], ["C", 0.5, 0.3333, 0.4834], ["C", 0.6667, 0.6667, 0.4834], ["C", 0.8333, 0.0, 0.4834], ["C", 0.6667, 0.1667, 0.4834], ["C", 0.8333, 0.5, 0.4834], ["C", 0.0, 0.8333, 0.4834], ["C", 0.0, 0.3333, 0.4834], ["Si", 0.1667, 0.6667, 0.4414], ["Si", 0.3333, 0.0, 0.4414], ["Si", 0.1667, 0.1667, 0.4414], ["Si", 0.3333, 0.5, 0.4414], ["Si", 0.5, 0.8333, 0.4414], ["Si", 0.5, 0.3333, 0.4414], ["Si", 0.6667, 0.6667, 0.4414], ["Si", 0.8333, 0.0, 0.4414], ["Si", 0.6667, 0.1667, 0.4414], ["Si", 0.8333, 0.5, 0.4414], ["Si", 0.0, 0.8333, 0.4414], ["Si", 0.0, 0.3333, 0.4414], ["C", 1.0, 0.5, 0.4275], ["C", 0.1667, 0.8333, 0.4275], ["C", 0.0, 0.0, 0.4275], ["C", 0.1667, 0.3333, 0.4275], ["C", 0.3333, 0.6667, 0.4275], ["C", 0.3333, 0.1667, 0.4275], ["C", 0.5, 0.5, 0.4275], ["C", 0.6667, 0.8333, 0.4275], ["C", 0.5, 1.0, 0.4275], ["C", 0.6667, 0.3333, 0.4275], ["C", 0.8333, 0.6667, 0.4275], ["C", 0.8333, 0.1667, 0.4275], ["Si", 1.0, 0.5, 0.3854], ["Si", 0.1667, 0.8333, 0.3854], ["Si", 0.0, 0.0, 0.3854], ["Si", 0.1667, 0.3333, 0.3854], ["Si", 0.3333, 0.6667, 0.3854], ["Si", 0.3333, 0.1667, 0.3854], ["Si", 0.5, 0.5, 0.3854], ["Si", 0.6667, 0.8333, 0.3854], ["Si", 0.5, 1.0, 0.3854], ["Si", 0.6667, 0.3333, 0.3854], ["Si", 0.8333, 0.6667, 0.3854], ["Si", 0.8333, 0.1667, 0.3854], ["C", 0.1667, 0.6667, 0.3714], ["C", 0.3333, 0.0, 0.3714], ["C", 0.1667, 0.1667, 0.3714], ["C", 0.3333, 0.5, 0.3714], ["C", 0.5, 0.8333, 0.3714], ["C", 0.5, 0.3333, 0.3714], ["C", 0.6667, 0.6667, 0.3714], ["C", 0.8333, 0.0, 0.3714], ["C", 0.6667, 0.1667, 0.3714], ["C", 0.8333, 0.5, 0.3714], ["C", 0.0, 0.8333, 0.3714], ["C", 0.0, 0.3333, 0.3714], ["H", 0.1667, 0.6667, 0.3476], ["H", 0.3333, 0.0, 0.3476], ["H", 0.1667, 0.1667, 0.3476], ["H", 0.3333, 0.5, 0.3476], ["H", 0.5, 0.8333, 0.3476], ["H", 0.5, 0.3333, 0.3476], ["H", 0.6667, 0.6667, 0.3476], ["H", 0.8333, 0.0, 0.3476], ["H", 0.6667, 0.1667, 0.3476], ["H", 0.8333, 0.5, 0.3476], ["H", 0.0, 0.8333, 0.3476], ["H", 0.0, 0.3333, 0.3476], ["Si", 0.9989, 0.4957, 0.0008], ["Si", 0.1683, 0.8339, 1.0], ["Si", 0.0036, 0.0079, 0.001], ["Si", 0.1708, 0.3353, 0.0004], ["Si", 0.3358, 0.6688, 0.9986], ["Si", 0.3351, 0.1639, 0.0013], ["Si", 0.4981, 0.4969, 0.9998], ["Si", 0.6712, 0.834, 0.9984], ["Si", 0.5037, 0.0009, 0.9978], ["Si", 0.664, 0.3363, 0.0015], ["Si", 0.8382, 0.6707, 0.9994], ["Si", 0.8358, 0.1695, 0.0002], ["C", 0.1665, 0.6657, 0.0132], ["C", 0.3358, 0.9975, 0.0137], ["C", 0.1706, 0.1691, 0.0146], ["C", 0.3353, 0.5024, 0.0137], ["C", 0.5044, 0.8351, 0.0126], ["C", 0.4987, 0.3334, 0.015], ["C", 0.668, 0.6657, 0.0126], ["C", 0.8334, 0.0018, 0.0137], ["C", 0.6684, 0.1692, 0.0131], ["C", 0.8344, 0.5021, 0.0138], ["C", 0.003, 0.8381, 0.0135], ["C", 0.0022, 0.3326, 0.0144], ["Si", 0.1668, 0.6665, 0.0556], ["Si", 0.3338, 0.9989, 0.0558], ["Si", 0.1674, 0.1671, 0.0562], ["Si", 0.3338, 0.5006, 0.0557], ["Si", 0.501, 0.8337, 0.0551], ["Si", 0.4995, 0.3335, 0.0565], ["Si", 0.6666, 0.6663, 0.0554], ["Si", 0.8326, 0.0001, 0.0559], ["Si", 0.6667, 0.1665, 0.0556], ["Si", 0.8334, 0.5007, 0.056], ["Si", 0.0007, 0.8343, 0.0558], ["Si", 0.0004, 0.3331, 0.0562], ["C", 0.1667, 0.5, 0.0699], ["C", 0.3333, 0.8333, 0.0699], ["C", 0.1667, 1.0, 0.0699], ["C", 0.3333, 0.3333, 0.0699], ["C", 0.5, 0.6667, 0.0699], ["C", 0.5, 0.1667, 0.0699], ["C", 0.6667, 0.5, 0.0699], ["C", 0.8333, 0.8333, 0.0699], ["C", 0.6667, 1.0, 0.0699], ["C", 0.8333, 0.3333, 0.0699], ["C", 0.0, 0.6667, 0.0699], ["C", 0.0, 0.1667, 0.0699], ["Si", 0.1667, 0.5, 0.112], ["Si", 0.3333, 0.8333, 0.112], ["Si", 0.1667, 1.0, 0.112], ["Si", 0.3333, 0.3333, 0.112], ["Si", 0.5, 0.6667, 0.112], ["Si", 0.5, 0.1667, 0.112], ["Si", 0.6667, 0.5, 0.112], ["Si", 0.8333, 0.8333, 0.112], ["Si", 0.6667, 1.0, 0.112], ["Si", 0.8333, 0.3333, 0.112], ["Si", 0.0, 0.6667, 0.112], ["Si", 0.0, 0.1667, 0.112], ["C", 0.1667, 0.6667, 0.126], ["C", 0.3333, 0.0, 0.126], ["C", 0.1667, 0.1667, 0.126], ["C", 0.3333, 0.5, 0.126], ["C", 0.5, 0.8333, 0.126], ["C", 0.5, 0.3333, 0.126], ["C", 0.6667, 0.6667, 0.126], ["C", 0.8333, 0.0, 0.126], ["C", 0.6667, 0.1667, 0.126], ["C", 0.8333, 0.5, 0.126], ["C", 0.0, 0.8333, 0.126], ["C", 0.0, 0.3333, 0.126], ["Si", 0.1667, 0.6667, 0.168], ["Si", 0.3333, 0.0, 0.168], ["Si", 0.1667, 0.1667, 0.168], ["Si", 0.3333, 0.5, 0.168], ["Si", 0.5, 0.8333, 0.168], ["Si", 0.5, 0.3333, 0.168], ["Si", 0.6667, 0.6667, 0.168], ["Si", 0.8333, 0.0, 0.168], ["Si", 0.6667, 0.1667, 0.168], ["Si", 0.8333, 0.5, 0.168], ["Si", 0.0, 0.8333, 0.168], ["Si", 0.0, 0.3333, 0.168], ["C", 1.0, 0.5, 0.1818], ["C", 0.1667, 0.8333, 0.1818], ["C", 0.0, 0.0, 0.1818], ["C", 0.1667, 0.3333, 0.1818], ["C", 0.3333, 0.6667, 0.1818], ["C", 0.3333, 0.1667, 0.1818], ["C", 0.5, 0.5, 0.1818], ["C", 0.6667, 0.8333, 0.1818], ["C", 0.5, 1.0, 0.1818], ["C", 0.6667, 0.3333, 0.1818], ["C", 0.8333, 0.6667, 0.1818], ["C", 0.8333, 0.1667, 0.1818], ["Si", 1.0, 0.5, 0.224], ["Si", 0.1667, 0.8333, 0.224], ["Si", 0.0, 0.0, 0.224], ["Si", 0.1667, 0.3333, 0.224], ["Si", 0.3333, 0.6667, 0.224], ["Si", 0.3333, 0.1667, 0.224], ["Si", 0.5, 0.5, 0.224], ["Si", 0.6667, 0.8333, 0.224], ["Si", 0.5, 1.0, 0.224], ["Si", 0.6667, 0.3333, 0.224], ["Si", 0.8333, 0.6667, 0.224], ["Si", 0.8333, 0.1667, 0.224], ["C", 0.1667, 0.6667, 0.238], ["C", 0.3333, 0.0, 0.238], ["C", 0.1667, 0.1667, 0.238], ["C", 0.3333, 0.5, 0.238], ["C", 0.5, 0.8333, 0.238], ["C", 0.5, 0.3333, 0.238], ["C", 0.6667, 0.6667, 0.238], ["C", 0.8333, 0.0, 0.238], ["C", 0.6667, 0.1667, 0.238], ["C", 0.8333, 0.5, 0.238], ["C", 0.0, 0.8333, 0.238], ["C", 0.0, 0.3333, 0.238], ["H", 0.1667, 0.6667, 0.2618], ["H", 0.3333, 0.0, 0.2618], ["H", 0.1667, 0.1667, 0.2618], ["H", 0.3333, 0.5, 0.2618], ["H", 0.5, 0.8333, 0.2618], ["H", 0.5, 0.3333, 0.2618], ["H", 0.6667, 0.6667, 0.2618], ["H", 0.8333, 0.0, 0.2618], ["H", 0.6667, 0.1667, 0.2618], ["H", 0.8333, 0.5, 0.2618], ["H", 0.0, 0.8333, 0.2618], ["H", 0.0, 0.3333, 0.2618], ["O", 0.0024, 0.0007, 0.6471], ["O", 0.5639, 0.2033, 0.9145], ["O", 0.968, 0.7643, 0.9099], ["Nd", 0.5351, 0.3857, 0.6826], ["O", 0.8693, 0.2988, 0.8112], ["O", 0.6502, 0.3405, 0.9648], ["Hf", 0.4307, 0.001, 0.7372], ["O", 0.7123, 0.7857, 0.7467], ["O", 0.5763, 0.2425, 0.8129], ["Nd", 0.3453, 0.9702, 0.9253], ["Nd", 0.4981, 0.5214, 0.8488], ["Nd", 0.2184, 0.9904, 0.6777], ["O", 0.2712, 0.6914, 0.8347], ["O", 0.3405, 0.6728, 0.9627], ["Hf", 0.6661, 0.7433, 0.7918], ["O", 0.129, 0.4928, 0.7811], ["O", 0.588, 0.9421, 0.7214], ["O", 0.8448, 0.1835, 0.9625], ["O", 0.1006, 0.6213, 0.7006], ["Hf", 0.6821, 0.1242, 0.7955], ["O", 0.6158, 0.6617, 0.698], ["O", 0.6754, 0.8469, 0.6449], ["O", 0.1782, 0.2468, 0.7832], ["O", 0.7206, 0.341, 0.8668], ["O", 0.7938, 0.4673, 0.7011], ["O", 0.2454, 0.4214, 0.8416], ["Hf", 0.5262, 0.1853, 0.8571], ["O", 0.8619, 0.6889, 0.9627], ["Hf", 0.474, 0.8534, 0.8457], ["O", 0.8431, 0.4817, 0.9176], ["O", 0.4357, 0.3195, 0.7429], ["O", 0.5906, 0.7617, 0.8316], ["O", 0.8557, 0.1688, 0.645], ["O", 0.4995, 0.4947, 0.6455], ["O", 0.7276, 0.966, 0.7863], ["O", 0.9849, 0.0477, 0.909], ["Hf", 0.8778, 0.863, 0.9347], ["O", 0.9848, 0.1816, 0.8434], ["Hf", 0.855, 0.2573, 0.8592], ["Hf", 0.2807, 0.7104, 0.7868], ["O", 0.0076, 0.4716, 0.8547], ["O", 0.3189, 0.6551, 0.6457], ["O", 0.0042, 0.5018, 0.6461], ["O", 0.4781, 0.9818, 0.6454], ["O", 0.1644, 0.8256, 0.9627], ["O", 0.511, 0.0083, 0.9615], ["O", 0.1626, 0.3684, 0.901], ["Nd", 0.955, 0.4359, 0.7387], ["O", 0.0974, 0.7216, 0.7833], ["O", 0.4564, 0.104, 0.6995], ["Hf", 0.7663, 0.5928, 0.8936], ["O", 0.1678, 0.3304, 0.9642], ["O", 0.4884, 0.4807, 0.9628], ["O", 0.5457, 0.4724, 0.9023], ["Hf", 0.0312, 0.6483, 0.9367], ["O", 0.1608, 0.3422, 0.6466], ["Hf", 0.4651, 0.3087, 0.9345], ["Nd", 0.8989, 0.568, 0.8155], ["O", 0.7875, 0.4726, 0.7685], ["O", 0.6583, 0.316, 0.648], ["O", 0.4232, 0.6778, 0.8801], ["Nd", 0.4913, 0.6562, 0.9299], ["O", 0.9584, 0.796, 0.6966], ["O", 0.6898, 0.8296, 0.9615], ["O", 0.1787, 0.6731, 0.9071], ["Hf", 0.7556, 0.2822, 0.9347], ["O", 0.301, 0.1607, 0.9105], ["O", 0.4526, 0.6644, 0.7725], ["O", 0.5687, 0.158, 0.762], ["O", 0.8566, 0.7533, 0.7953], ["O", 0.9965, 0.0259, 0.7483], ["Hf", 0.0929, 0.3303, 0.809], ["O", 0.0002, 0.0272, 0.9646], ["O", 0.2347, 0.9987, 0.7419], ["O", 0.819, 0.6685, 0.6462], ["Hf", 0.0175, 0.1744, 0.6739], ["O", 0.4542, 0.9156, 0.8034], ["Nd", 0.9769, 0.8006, 0.7514], ["Hf", 0.2014, 0.5521, 0.874], ["O", 0.3372, 0.1767, 0.6467], ["O", 0.8387, 0.0058, 0.6956], ["Hf", 0.7807, 0.8039, 0.6758], ["O", 0.1783, 0.1769, 0.7], ["Hf", 0.2161, 0.1785, 0.7441], ["Nd", 0.6553, 0.1032, 0.6749], ["O", 0.575, 0.5154, 0.8], ["O", 0.9823, 0.4794, 0.9641], ["Hf", 0.9431, 0.6134, 0.675], ["O", 0.3973, 0.2652, 0.8524], ["O", 0.718, 0.7495, 0.9064], ["O", 0.3441, 0.1588, 0.9653], ["O", 0.0161, 0.3295, 0.6983], ["Hf", 0.1893, 0.5212, 0.6762], ["Hf", 0.8051, 0.0092, 0.7423], ["Hf", 0.4904, 0.712, 0.7291], ["O", 0.3337, 0.7852, 0.7436], ["Hf", 0.0224, 0.2179, 0.9335], ["O", 0.4155, 0.974, 0.8735], ["Hf", 0.5774, 0.3584, 0.7763], ["Nd", 0.1709, 0.1872, 0.8714], ["O", 0.868, 0.232, 0.9052], ["O", 0.3263, 0.5499, 0.7083], ["O", 0.1325, 0.8034, 0.6457], ["O", 0.7654, 0.6097, 0.8518], ["O", 0.8323, 0.2003, 0.7547], ["O", 0.6598, 0.0791, 0.8434]]}, "definitions": "The barrier for holes is the channel's valence edge less the insulator's, and that for electrons is the insulator's conduction edge less the channel's. By our own rule, the glass's valence edge passes over one filled level for every 20 anions, which in oxides usually puts it 0.2 to 0.7 eV under the highest, and with nitrogen can put it further. Its conduction edge passes over up to as many empty levels that are spread over fewer than ten atoms.", "run_times": ["r²SCAN and HSE06 on the channel's crystal in our DFT code (8 atoms): 8 s on 16 vCPUs (Intel Xeon).", "melt, quench and vibrations of the glass with PET-MAD, 6 runs (97 atoms): 1,496 to 2,676 s each on 4 vCPUs (AMD EPYC).", "r²SCAN relaxation of the glass in our DFT code, 6 runs (97 atoms): 206 to 702 s each on 16 vCPUs (AMD EPYC, Intel Xeon).", "levels of the glass in our DFT code, once with HSE06 and twice with dielectric-dependent PBE0, 6 runs (97 atoms): 371 to 950 s each on 16 vCPUs (AMD EPYC, Intel Xeon).", "melt and quench of the insulator on the channel with PET-MAD, 10 runs (274 atoms): 667 to 1,677 s each on 16 vCPUs (AMD EPYC, Intel Xeon).", "r²SCAN relaxation of the stack in our DFT code, 10 runs (370 atoms): 301 to 1,087 s each on 16 vCPUs (AMD EPYC, Intel Xeon)."]}